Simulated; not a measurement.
{"formula": "Ca2NF", "space_group": "R3m", "property": "relaxed structure and formation energy", "method": {"name": "r²SCAN", "program": "dft", "known_error": "On compounds other than oxides and halides in our tests, it missed measured formation enthalpies by 0.06 eV per atom and volumes by 1.6% on average. Its competing phases and elements may have used any of our builds. Put on one zero, their energies agreed within 0.13 meV per atom in nine of ten, but about one magnetic run in fifty ended in another state."}, "notes": ["A learned potential took the relaxation's first steps, and DFT finished it. No distortion of lower symmetry was looked for, except any that an order of spins or orbitals brings, so the crystal may be unstable against one.", "The hull is built from a list of measured and predicted phases of these elements, in the same method. Most of those were relaxed by a learned potential and then loosely by DFT, which in a few left the potential's cell as it was.", "A label such as Ca1 counts that element's sites, in the structure's order.", "The formation energy is relative to fcc Ca, N₂ molecules and F₂ molecules.", "The gap in r²SCAN is typically 20 to 30% too narrow, by our tests."], "structure": {"cell": {"a": 3.468, "c": 18.011}, "sites": [["Ca", "3a", 0, 0, 0], ["Ca", "3a", 0, 0, 0.1921], ["N", "3a", 0, 0, 0.5953], ["F", "3a", 0, 0, 0.4223]], "relaxed_in": "r²SCAN", "before_relaxation": {"source": "a calculated one from the Alexandria database", "space_group": "R3m", "cell": {"a": 3.497, "c": 18.298}, "sites": [["Ca", "3a", 0, 0, 0], ["Ca", "3a", 0, 0, 0.1936], ["N", "3a", 0, 0, 0.5957], ["F", "3a", 0, 0, 0.4223]]}}, "values": {"formation_energy_eV_per_atom": -2.186, "energy_above_hull_meV_per_atom": 79, "cohesive_energy_eV_per_atom": 4.64, "band_gap_eV": 2.24, "gap_is_direct": false, "least_direct_gap_eV": 2.28, "density_g_per_cm3": 3.01, "volume_Å3_per_atom": 15.63, "magnetic_order": "none", "dimensions_of_bonding": 3, "is_polar": true, "nearest_neighbours_Å": {"Ca–N": 2.36, "Ca–F": 2.56}, "neighbours": {"Ca1": "3 N at 2.38 Å and 3 F at 2.56 Å [CaN₃F₃ octahedron, angles 85 to 94°]", "Ca2": "3 N at 2.36 Å and 3 F at 2.73 Å [CaN₃F₃ trigonal prism]", "N": "6 Ca (3 at 2.36 and 3 at 2.38 Å)", "F": "6 Ca (3 at 2.56 and 3 at 2.73 Å)"}, "shortest_distances_of_other_pairs_Å": {"Ca–Ca": 3.24}, "lowest_mixture_of_other_formulas": [{"formula": "Ca3NF3", "space_group": "Pm-3m", "share_of_atoms": 0.583, "formation_energy_eV_per_atom": -3.081, "structure_is_by_analogy": true}, {"formula": "Ca3N2", "space_group": "Ia-3", "share_of_atoms": 0.417, "formation_energy_eV_per_atom": -0.953, "structure_is_from": "the Materials Project"}], "energy_above_that_mixture_meV_per_atom": 8}, "notes_on_the_results": {"notes": ["Through its 3 N and 3 F, each Ca shares a face with 1 Ca, edges with 9 Ca, and corners with 9 Ca (Ca–N/F–Ca 135 to 179°).", "The crystal lies 79 meV per atom above another structure of this formula, one from the Materials Project in space group I4_1/amd. That structure has a formation energy of −2.265 eV per atom and 15.3 Å³ per atom, and is listed with 8 atoms in its primitive cell. On its own mesh of k-points, that structure's gap is 2.2 eV in r²SCAN.", "No moments survive from a start with parallel spins.", "The band gap is indirect, from a point near k = (0.22, 0, 0.56) to Γ. The least direct gap lies at Γ. Here k is in the reciprocal axes of the conventional cell."]}, "run_times": {"relaxation_and_ground_state": ["The learned potential PET-MAD, first guess at the structure, which DFT may not use (4 atoms): 11 s on 4 vCPUs (AMD EPYC).", "r²SCAN single point, 2 runs (4 atoms): 8 s (196 k-points, spin-polarised) and 8 s (578 k-points) on 4 vCPUs (Intel Xeon).", "r²SCAN relaxation (4 atoms, 196 k-points, 5 steps): 7 s on 4 vCPUs (AMD EPYC).", "r²SCAN single point with band energies, 2 runs (4 atoms, 196 k-points): 6 s (bands at 25 k-points) and 10 s (bands at 99 k-points) on 4 vCPUs (Intel Xeon).", "Together these used 3.3 vCPU-minutes."]}}